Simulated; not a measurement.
{"formula": "YSiS3", "space_group": "P2_1/c", "property": "band gap", "method": {"name": "HSE06, without phonons or spin–orbit coupling, but for the values that name the coupling", "program": "dft", "known_error": "In our tests on 150 semiconductors to which it gave 1 to 4 eV, HSE06 missed the measured gap by 0.3 eV on average, and was up to about 1 eV too narrow in ionic ones."}, "notes": ["HSE06's band edges were sought on its k-mesh, at points where the ground state's bands lie at or near their edges, and where its own levels pointed to a narrower gap. So a place that symmetry doesn't fix is usually taken from those bands, and is only rough.", "Coordinates of k are in the reciprocal axes of the conventional cell."], "values": {"band_gap_eV": 3.05, "gap_type": "indirect", "valence_top_at": "Γ", "conduction_bottom_at": "near k = (0.43, 0, −0.43)", "least_direct_gap_eV": 3.31, "least_direct_gap_at": "near k = (0.18, 0, −0.25)", "band_gap_with_spin_orbit_eV": 3.05}, "structure": {"cell": {"a": 6.489, "b": 7.182, "c": 10.977, "beta": 123.32}, "sites": [["Y", "4e", 0.2095, 0.1255, 0.2532], ["Si", "4e", 0.148, 0.6059, 0.067], ["S", "4e", 0.0684, 0.1767, 0.9247], ["S", "4e", 0.2817, 0.6901, 0.9382], ["S", "4e", 0.4164, 0.0221, 0.765]], "relaxed_in": "r²SCAN", "starting_structure": "a calculated one from the Alexandria database"}, "ground_state": {"method": "r²SCAN", "program": "dft", "energy_above_hull_meV_per_atom": 32, "band_gap_eV": 2.44, "magnetic_order": "none"}, "notes_on_the_results": {"notes": ["Spin–orbit coupling doesn't change the gap in r²SCAN on this structure, and so is taken not to change HSE06's."]}, "run_times": {"this_property": ["HSE06 single point with band energies (20 atoms, 30 k-points, bands at 9 k-points): 56 s on 16 vCPUs (AMD EPYC).", "r²SCAN+SOC single point with band energies (20 atoms, 24 k-points, with a search for the band edges over many further k-points): 17 s on 16 vCPUs (AMD EPYC).", "Together these used 19 vCPU-minutes.", "Of these, the runs added for a study of the band edges with spin–orbit coupling (methods run: r²SCAN+SOC) used 4.5 vCPU-minutes.", "A calculation may also rest on runs that weren't added for it."]}}